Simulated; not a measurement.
{"material": "amorphous Ga₀.₆Zn₀.₄O₁.₃ on Si", "family": "amorphous insulators on silicon, germanium and other cubic channels", "design": {"channel": "Si", "host": "Ga", "guest": "Zn", "share": 0.4, "nitrogen": 0}, "what": "band alignment of amorphous Ga₀.₆Zn₀.₄O₁.₃ and Si(001), as the mean of 10 stacks", "method": "A stack is periodic, with two abrupt interfaces on Si(001), and has no native oxide, interlayer, hydrogen or fixed charge. The insulator has just enough extra anions to take the electrons of the faces' cut bonds. The insulator was melted and quenched between the faces by the learned potential PET-MAD, with every mass set to 25 u, under restraints that keep the channel whole, its back bonds free of anions, the anions apart and the film unpolarised. Then r²SCAN relaxed it for up to about eight steps at one k-point, with the channel's inner planes held, and lined up the two sides by the potentials at their atoms. The insulator's edges are medians over 6 cells of the glass alone, which PET-MAD quenched and r²SCAN relaxed. They are from PBE0 with 1/ε∞ of exact exchange, in one snapshot of PET-MAD's zero-point and 300 K vibrations. The channel's edges are HSE06's at r²SCAN's lattice, with the valence edge raised as spin–orbit coupling raises r²SCAN's. The code is our DFT code, but for the channel's lattice and spin–orbit shift and the glass's ε∞, which are VASP's. The optical permittivity is from r²SCAN in VASP.", "check_against_measurements": {"summary": "This method failed its check, against internal photoemission from one group on 12 channels and photoemission from seven groups on silicon. Between channels, a change in the insulator's conduction edge over the channel's valence edge was 0.68 eV off (root mean square), where 0.5 was allowed and predicting no change gives 0.70. A change of insulator was 0.69 eV off for electrons, against 0.64, and 0.87 for holes, against 0.92. Without silica, both were about twice as far off as predicting no change. Against internal photoemission, the conduction edges of insulators other than silica lay 0.5 eV too low on silicon, on average, and 0.5 eV too high on germanium. Barriers for holes were 0.7 eV too high on average, and Al₂O₃'s and HfO₂'s on silicon 0.9 to 2.3 eV too high. Nine of the alloy channels weren't compared, SiGe among them. The channel's gap, which the barrier for electrons subtracts, is unchecked, as are the density, the permittivity and the bonds.", "properties": {}}, "caveats": ["The potential feels no long-range field, and it sets where the ions near the interface end up, and so the interface's dipole. Melting eight pairs again in r²SCAN moved their mean barriers by up to 0.7 eV, and the standard errors leave that out.", "A stack has a gap if r²SCAN gives it over 0.3 eV at its one k-point. The others are averaged in, and the mean is unsound if they are the majority.", "By our own rule, a cell is partly crystallised if its cations' strongest Bragg peak is over half a perfect crystal's. Glassy ones have 0.15 to 0.4 of it, and some lie between.", "The hybrid's gaps of these glasses can miss those of real films by about 2 eV either way. Silica's is 9.9 eV against a measured 8.9 (Afanas'ev and Stesmans, 2000)."], "percent_of_stacks_with_a_gap": 30.0, "channel_gap_ev": 1.117, "values": {"electron_barrier_ev": null, "hole_barrier_ev": null, "insulator_gap_ev": 4.156, "density_g_cm3": 5.067, "optical_permittivity": 3.596}, "standard_errors_of_sampling": {"electron_barrier_ev": 0.047, "hole_barrier_ev": 0.065, "insulator_gap_ev": 0.068, "density_g_cm3": 0.048, "optical_permittivity": 0.037}, "standard_deviation_between_stacks_ev": 0.123, "with_the_glass_edges_from": {"r2scan": {"electron_barrier_ev": null, "hole_barrier_ev": null}, "hse06": {"electron_barrier_ev": null, "hole_barrier_ev": null}, "dielectric_dependent_pbe0_at_rest": {"electron_barrier_ev": null, "hole_barrier_ev": null}}, "partly_crystallised_but_counted_with_the_rest": {"stacks": "0 of 10", "cells_of_the_glass": "0 of 6"}, "definitions": "The barrier for holes is the channel's valence edge less the insulator's, and that for electrons is the insulator's conduction edge less the channel's. By our own rule, the glass's valence edge passes over one filled level for every 20 anions, which in oxides usually puts it 0.2 to 0.7 eV under the highest, and with nitrogen can put it further. Its conduction edge passes over up to as many empty levels that are spread over fewer than ten atoms.", "notes_on_the_results": {"why_null": "Most of this design's stacks have no gap, so charge can cross their interfaces and pin the line-up. The mean barriers are left null, as are those of each stack with no gap."}, "run_times": ["r²SCAN and HSE06 on the channel's crystal in our DFT code (8 atoms): 26 s on 16 vCPUs (Intel Xeon).", "melt, quench and vibrations of the glass with PET-MAD, 6 runs (131 atoms): 2,308 to 2,856 s each on 4 vCPUs (AMD EPYC).", "r²SCAN relaxation of the glass in our DFT code, 6 runs (131 atoms): 234 to 1,365 s each on 16 vCPUs (AMD EPYC, Intel Xeon).", "levels of the glass in our DFT code, once with HSE06 and twice with dielectric-dependent PBE0, 6 runs (131 atoms): 646 to 1,236 s each on 16 vCPUs (Intel Xeon).", "melt and quench of the insulator on the channel with PET-MAD, 10 runs (242 atoms): 723 to 1,331 s each on 16 vCPUs (AMD EPYC, Intel Xeon).", "r²SCAN relaxation of the stack in our DFT code, 10 runs (242 atoms): 180 to 331 s each on 16 vCPUs (AMD EPYC, Intel Xeon)."]}